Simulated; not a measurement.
{"material": "amorphous SiO₂/largely crystalline HfO₂ with an oxide layer of 75% Sr and 25% Lu", "family": "dipole layers between amorphous silica and largely crystalline hafnia", "design": {"dopant": "Sr", "codopant": "Lu", "share": 25}, "added_cations_1e14_per_cm2": {"Lu": 1.81, "Sr": 5.44}, "method": "Learned potentials made this structure. NEP89 quenched the two films, and PET-MAD relaxed them, and then, with every mass set to 25 u, melted the middle of the stack at 5000 K, held it at 3200 K for 4.5 ps, cooled it to 1400 K in 9 ps and then to 100 K, and relaxed it. r²SCAN at 500 eV (PAW, Γ point, dipole correction) then relaxed it for up to 12 steps, towards 0.12 eV/Å. Atoms tagged 0 stayed where the potentials put them, and those tagged 2 moved as one body. The undoped stacks' and crystalline oxides' values were calculated beforehand in the DFT code, with the same PAW files. A threshold shift is the vacuum step of a blank, which is the same stack with a layer of HfO₂, less this stack's.", "check_against_measurements": "This method missed its check: for six elements, differences between mean shifts were 0.32 V off, where 0.25 was allowed and predicting no change gives 0.44. That supports a large change's direction, and not its size. The other quantities are unchecked. No measured shift was compared for Lu. Measured with Sr alone, in other stacks: the most negative of five caps of unknown dose (Kirsch et al., Applied Physics Letters, 2008), whose shifts were 0.25 to 0.6 V in size (Sivasubramani et al., VLSI Symposium 2007).", "limits": "There is no silicon channel, gate metal or fixed charge, and the layer was put at the interface by hand. The potentials have no explicit long-range electrostatics. PET-MAD's energies favour large dipoles more than r²SCAN's do, so it probably exaggerates differences between layers. The slab's free faces can set its gap. The melt's height is fixed by an assumed volume for each oxide, which the added thickness mostly repeats.", "note": "This is one small glass. Its step scatters from glass to glass by 0.6 to 1.2 V, depending on the layer, so only the mean of many is a prediction. A state's shares are as the DFT code divides it among the atoms, and another division would give other shares.", "zero_of_the_shifts": "The blank only adds HfO₂ to HfO₂, which should shift nothing, yet its vacuum step lies 0.26 ± 0.05 V from that of the stack with no layer, for an unknown cause. So the zero of these shifts is unsure by about that much, and those from the blank were mostly more negative than the measured ones.", "threshold_shift_of_all_cells_V": {"mean": -1.041, "standard_error": 0.085, "cells": 128, "mean_from_the_stack_with_no_layer": -0.776}, "r2SCAN": {"vacuum_step_hafnia_less_silica_eV": -1.131, "slab_gap_eV": 4.004, "highest_filled_state_shares": {"O": 0.87, "Si": 0.0, "Hf": 0.01, "Sr": 0.03, "Lu": 0.08}, "lowest_empty_state_shares": {"O": 0.39, "Si": 0.0, "Hf": 0.61, "Sr": 0.0, "Lu": 0.0}, "threshold_shift_V": -0.513, "largest_force_left_eV_per_angstrom": 0.101, "dopants": {"Lu": {"effective_coordination_number": 5.51, "oxygen_bond_angstrom": 2.237, "share_of_its_oxygens_on_Si": 0.27, "share_of_its_oxygens_on_Hf": 0.64}, "Sr": {"effective_coordination_number": 4.99, "oxygen_bond_angstrom": 2.467, "share_of_its_oxygens_on_Si": 0.58, "share_of_its_oxygens_on_Hf": 0.46}}, "Si_O_Si_bridges": 42, "oxygens_on_one_Si": 12, "O_O_bonds": 0}, "structure_from_the_learned_potentials": {"cell_angstrom": [10.5, 10.5, 29.0], "elements": "O O O O O O Si Si Si O O O Si O Si Si Si Si O O O O O Si O O O Si O O Si O O O Si O O O Si O O Si O O O O O Si Si O Si O O O O O Si O O Si O Si O Si Si Si O O Si O O O O Hf Hf O Hf Hf O O Hf O O O Hf O O O O O O O Hf O Hf O O O O O Hf Hf O O O Hf Hf Hf O Hf O Hf O O O Hf O Hf O O O O O Hf O O O O O Hf O O Hf O Hf O O O Hf O O Hf Hf O O O Sr Sr Sr O O Sr O O Lu Lu O Sr Sr O O", "tags": "11001100000011010001100001110101101101101100000100001011100001010101011112222112122221212122212121222122211211112112121221211112221211111111221211111111111111111", "positions_angstrom": [[2.905, 6.112, 11.008], [4.221, 7.99, 10.642], [2.245, 6.961, 6.035], [9.739, 0.756, 5.248], [1.723, 0.824, 11.158], [6.085, 10.477, 10.823], [4.377, 3.445, 6.816], [8.325, 4.834, 6.596], [2.793, 5.748, 6.963], [3.972, 4.904, 6.184], [1.731, 2.239, 8.886], [9.006, 8.667, 5.576], [6.204, 0.42, 12.468], [6.109, 9.642, 13.431], [6.05, 4.673, 8.824], [8.417, 2.572, 13.33], [5.438, 9.182, 6.652], [8.047, 7.608, 6.373], [8.058, 1.578, 7.019], [9.5, 5.912, 10.11], [1.868, 8.6, 11.682], [2.16, 9.079, 7.785], [0.265, 2.458, 6.825], [9.608, 6.411, 8.607], [4.755, 3.789, 8.376], [7.004, 3.852, 9.796], [3.604, 7.55, 13.353], [0.922, 9.895, 11.361], [3.973, 8.956, 5.977], [10.025, 5.834, 12.695], [6.451, 1.424, 6.896], [7.514, 1.215, 13.037], [3.4, 3.335, 13.543], [10.213, 9.863, 7.455], [8.97, 6.329, 11.595], [9.958, 2.441, 13.743], [1.187, 9.284, 5.378], [5.441, 5.944, 9.649], [4.294, 2.845, 12.32], [9.506, 5.06, 7.709], [8.535, 7.846, 11.721], [0.561, 6.166, 16.188], [5.422, 9.258, 8.295], [1.712, 4.614, 7.435], [3.032, 2.526, 6.702], [6.487, 8.022, 6.246], [5.645, 2.652, 6.184], [3.944, 6.592, 9.772], [9.346, 2.083, 6.158], [3.34, 6.514, 8.275], [2.411, 8.58, 6.249], [6.914, 4.845, 7.443], [8.381, 3.191, 11.81], [8.411, 7.38, 7.982], [0.392, 9.551, 9.863], [7.631, 3.595, 14.326], [2.665, 1.584, 10.079], [0.404, 7.352, 8.378], [8.251, 6.157, 5.659], [1.647, 2.975, 7.457], [6.047, 0.08, 6.093], [3.076, 7.592, 11.856], [5.942, 1.275, 8.429], [7.093, 4.042, 11.387], [10.173, 9.781, 5.834], [5.327, 0.074, 9.34], [8.738, 3.546, 5.675], [3.774, 0.52, 9.57], [0.667, 8.96, 8.399], [5.622, 3.76, 12.017], [0.005, 10.04, 12.632], [4.892, 1.373, 12.697], [1.986, 6.702, 19.832], [2.061, 4.372, 22.22], [9.058, 4.366, 22.226], [0.309, 0.231, 21.928], [0.314, 6.956, 23.321], [7.241, 8.119, 19.599], [5.527, 9.383, 20.12], [7.312, 5.481, 21.941], [0.226, 7.989, 19.574], [7.312, 0.232, 21.935], [5.564, 5.812, 23.752], [0.294, 2.952, 21.737], [3.81, 1.703, 23.321], [8.907, 6.862, 19.51], [2.059, 0.563, 23.738], [7.366, 6.323, 17.298], [5.558, 3.0, 23.705], [0.431, 9.168, 18.027], [2.069, 8.256, 23.684], [3.828, 8.205, 21.732], [0.305, 1.704, 23.32], [1.029, 7.397, 15.28], [3.819, 6.958, 23.32], [0.755, 1.395, 18.312], [9.065, 8.253, 23.698], [5.698, 0.506, 16.369], [2.065, 5.816, 23.744], [2.053, 3.002, 23.687], [5.564, 9.617, 22.216], [9.024, 5.326, 18.199], [9.061, 0.558, 23.746], [3.814, 0.232, 21.926], [5.569, 8.254, 23.696], [7.369, 3.0, 19.614], [5.34, 0.054, 18.253], [5.564, 4.367, 22.229], [3.807, 9.242, 18.088], [2.069, 5.214, 18.326], [2.147, 3.782, 19.979], [7.546, 5.364, 15.352], [5.556, 0.557, 23.744], [3.932, 4.278, 18.03], [2.067, 9.359, 20.037], [7.308, 1.704, 23.328], [3.553, 1.352, 18.4], [9.06, 9.617, 22.219], [5.637, 4.119, 20.146], [9.067, 5.81, 23.75], [3.818, 2.953, 21.74], [5.865, 1.704, 19.283], [3.816, 5.48, 21.936], [2.043, 10.393, 18.028], [9.035, 4.264, 20.109], [0.241, 4.131, 18.237], [0.36, 6.583, 17.812], [9.052, 3.001, 23.704], [7.306, 2.95, 21.743], [2.062, 9.622, 22.212], [9.037, 9.277, 20.079], [0.311, 5.478, 21.935], [3.677, 7.918, 19.608], [8.794, 9.81, 15.527], [0.12, 2.74, 19.628], [8.901, 1.713, 19.644], [7.769, 3.777, 17.833], [7.006, 9.284, 17.982], [4.071, 2.961, 19.562], [3.284, 6.821, 17.657], [0.308, 8.203, 21.735], [7.317, 6.958, 23.327], [5.248, 6.172, 17.31], [7.318, 8.202, 21.738], [2.266, 10.086, 16.043], [5.506, 6.936, 19.267], [0.268, 0.485, 14.769], [6.195, 7.561, 12.308], [1.083, 4.042, 12.766], [5.647, 4.886, 15.831], [1.739, 5.068, 16.255], [4.633, 2.726, 15.674], [7.401, 7.062, 14.448], [9.557, 5.534, 15.968], [6.77, 9.227, 15.517], [3.09, 8.138, 15.598], [3.36, 2.785, 10.955], [9.62, 8.09, 13.86], [9.053, 0.102, 17.877], [5.151, 7.743, 16.078], [7.48, 5.56, 11.765]]}, "structure_after_r2SCAN": {"cell_angstrom": [10.5, 10.5, 29.0], "elements": "O O O O O O Si Si Si O O O Si O Si Si Si Si O O O O O Si O O O Si O O Si O O O Si O O O Si O O Si O O O O O Si Si O Si O O O O O Si O O Si O Si O Si Si Si O O Si O O O O Hf Hf O Hf Hf O O Hf O O O Hf O O O O O O O Hf O Hf O O O O O Hf Hf O O O Hf Hf Hf O Hf O Hf O O O Hf O Hf O O O O O Hf O O O O O Hf O O Hf O Hf O O O Hf O O Hf Hf O O O Sr Sr Sr O O Sr O O Lu Lu O Sr Sr O O", "tags": "11001100000011010001100001110101101101101100000100001011100001010101011112222112122221212122212121222122211211112112121221211112221211111111221211111111111111111", "positions_angstrom": [[2.905, 6.088, 10.968], [4.17, 8.006, 10.585], [2.245, 6.961, 6.035], [9.739, 0.756, 5.248], [1.805, 0.782, 11.152], [6.106, 10.41, 10.743], [4.377, 3.445, 6.816], [8.325, 4.834, 6.596], [2.793, 5.748, 6.963], [3.972, 4.904, 6.184], [1.731, 2.239, 8.886], [9.006, 8.667, 5.576], [6.249, 0.309, 12.369], [6.071, 9.504, 13.268], [6.05, 4.673, 8.824], [8.456, 2.396, 13.202], [5.438, 9.182, 6.652], [8.047, 7.608, 6.373], [8.058, 1.578, 7.019], [9.54, 5.816, 10.076], [1.818, 8.555, 11.704], [2.16, 9.079, 7.785], [0.265, 2.458, 6.825], [9.608, 6.411, 8.607], [4.755, 3.789, 8.376], [7.043, 3.858, 9.75], [3.625, 7.46, 13.278], [0.944, 9.903, 11.347], [3.973, 8.956, 5.977], [10.073, 5.766, 12.692], [6.451, 1.424, 6.896], [7.611, 0.998, 12.944], [3.491, 3.223, 13.488], [10.213, 9.863, 7.455], [9.05, 6.223, 11.563], [9.975, 2.389, 13.686], [1.187, 9.284, 5.378], [5.453, 5.952, 9.657], [4.344, 2.794, 12.226], [9.506, 5.06, 7.709], [8.613, 7.75, 11.58], [0.517, 5.939, 15.911], [5.422, 9.258, 8.295], [1.712, 4.614, 7.435], [3.032, 2.526, 6.702], [6.487, 8.022, 6.246], [5.645, 2.652, 6.184], [3.938, 6.58, 9.757], [9.346, 2.083, 6.158], [3.34, 6.514, 8.275], [2.411, 8.58, 6.249], [6.914, 4.845, 7.443], [8.367, 3.0, 11.687], [8.411, 7.38, 7.982], [0.408, 9.563, 9.854], [7.56, 3.349, 14.177], [2.682, 1.562, 10.042], [0.404, 7.352, 8.378], [8.251, 6.157, 5.659], [1.647, 2.975, 7.457], [6.047, 0.08, 6.093], [3.051, 7.563, 11.805], [5.942, 1.275, 8.429], [7.138, 3.956, 11.343], [10.173, 9.781, 5.834], [5.311, 0.065, 9.302], [8.738, 3.546, 5.675], [3.758, 0.481, 9.497], [0.667, 8.96, 8.399], [5.649, 3.743, 11.942], [-0.009, 10.089, 12.582], [5.014, 1.347, 12.647], [1.978, 6.275, 19.499], [2.033, 3.977, 21.888], [9.03, 3.971, 21.894], [0.281, -0.164, 21.597], [0.286, 6.56, 22.99], [7.206, 7.733, 19.277], [5.486, 9.01, 19.794], [7.284, 5.086, 21.61], [0.188, 7.591, 19.266], [7.284, -0.163, 21.604], [5.535, 5.417, 23.421], [0.265, 2.557, 21.406], [3.782, 1.308, 22.989], [8.861, 6.482, 19.166], [2.031, 0.168, 23.407], [7.357, 6.009, 16.957], [5.529, 2.605, 23.374], [0.39, 8.797, 17.751], [2.041, 7.86, 23.353], [3.8, 7.81, 21.401], [0.277, 1.309, 22.989], [1.049, 7.183, 15.072], [3.791, 6.562, 22.989], [0.689, 1.063, 17.948], [9.036, 7.858, 23.367], [5.632, 0.151, 16.124], [2.037, 5.421, 23.413], [2.024, 2.607, 23.356], [5.536, 9.222, 21.885], [8.98, 4.954, 17.85], [9.032, 0.162, 23.414], [3.785, -0.163, 21.595], [5.541, 7.859, 23.364], [7.332, 2.649, 19.289], [5.264, -0.332, 17.984], [5.535, 3.972, 21.897], [3.723, 8.834, 17.74], [2.054, 4.811, 17.953], [2.103, 3.421, 19.631], [7.536, 5.284, 14.978], [5.527, 0.162, 23.412], [3.889, 3.866, 17.665], [2.032, 8.942, 19.733], [7.28, 1.308, 22.996], [3.477, 0.867, 18.388], [9.032, 9.222, 21.887], [5.611, 3.756, 19.824], [9.039, 5.415, 23.418], [3.79, 2.558, 21.408], [5.856, 1.385, 18.849], [3.788, 5.084, 21.604], [1.978, 10.048, 17.796], [9.024, 3.912, 19.76], [0.204, 3.76, 17.846], [0.35, 6.226, 17.534], [9.023, 2.606, 23.372], [7.278, 2.555, 21.411], [2.034, 9.226, 21.881], [9.003, 8.881, 19.766], [0.282, 5.083, 21.604], [3.623, 7.517, 19.286], [8.781, 9.673, 15.331], [0.089, 2.41, 19.287], [8.878, 1.381, 19.352], [7.697, 3.44, 17.506], [6.973, 8.922, 17.688], [4.042, 2.599, 19.238], [3.244, 6.423, 17.304], [0.28, 7.808, 21.404], [7.288, 6.562, 22.996], [5.22, 5.858, 16.973], [7.29, 7.807, 21.406], [2.216, 9.874, 15.821], [5.469, 6.572, 18.946], [0.276, 0.483, 14.757], [6.268, 7.523, 11.995], [1.209, 4.13, 13.347], [5.654, 4.748, 15.403], [1.62, 4.754, 15.834], [5.259, 2.405, 15.197], [7.435, 7.042, 14.194], [9.525, 5.309, 15.639], [6.789, 8.95, 15.294], [3.109, 7.95, 15.436], [3.469, 2.731, 10.855], [9.713, 8.095, 13.696], [9.006, -0.261, 17.662], [5.169, 7.48, 15.86], [7.575, 5.437, 11.815]]}, "run_times": ["melt and quench of 2 cells with the learned potential PET-MAD, 64 runs (161 atoms): 2,335 to 5,266 s each on 4 vCPUs (AMD EPYC, Intel Xeon).", "r²SCAN relaxation, 128 runs (161 atoms): 110 to 1,275 s each on 16 vCPUs (AMD EPYC, Intel Xeon).", "HSE06 single point, 4 runs (161 atoms): 382 to 676 s each on 16 vCPUs (AMD EPYC)."]}